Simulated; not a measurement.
{"formula": "HfPt4Cu3", "space_group": "I4/mmm", "property": "Bader charges", "method": {"name": "r²SCAN, with Bader's analysis of the density", "program": "our DFT code", "known_error": "In our tests on over 100 crystals, our DFT code's and VASP's mean charges of an element differed by 0.01 e in the median, and by about 0.3 e at most, in perchlorates, where our DFT code's match a calculation with all the electrons."}, "notes": ["Sites are numbered by element in the order of the structure's list, and are given only where an element's atoms differ by 0.05 e or more.", "A Bader charge is not an oxidation state: in a salt it's usually smaller, and in an alloy it also counts how the atoms share the space.", "Our own script averages the atoms' charges, and gives any maximum of the density on a bond between two like atoms of a non-metal or metalloid to those atoms.", "Electrons between the atoms, as in an electride, count as an atom's unless the density has a maximum there.", "The values leave out spin–orbit coupling."], "values": {"mean_charges_e": {"Hf": 1.95, "Pt": -0.71, "Cu": 0.29}, "charges_of_unlike_sites_e": {"Cu1": 0.15, "Cu2": 0.36}, "mean_basin_volumes_Å3": {"Hf": 11.3, "Pt": 18.1, "Cu": 10.7}}, "structure": {"cell": {"a": 3.991, "c": 14.529}, "sites": [["Hf", "2a", 0, 0, 0], ["Pt", "8g", 0, 0.5, 0.1291], ["Cu", "2b", 0, 0, 0.5], ["Cu", "4e", 0, 0, 0.2527]], "relaxed_in": "r²SCAN", "starting_structure": "a calculated one from the Alexandria database"}, "ground_state": {"method": "r²SCAN", "program": "our DFT code", "energy_above_hull_meV_per_atom": 69, "magnetic_order": "none"}, "run_times": {"this_property": ["Our DFT code, r²SCAN single point with Bader charges (8 atoms, 800 k-points): 38 s on 4 vCPUs (Intel Xeon)."]}}